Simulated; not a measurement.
{"formula": "Na2ScNpS4", "space_group": "P2/m", "property": "orbital make-up of the electronic states", "method": {"name": "r²SCAN, with Löwdin's projections of the states", "program": "our DFT code", "known_error": "In our tests on 61 crystals, our DFT code and VASP agreed within 0.05 eV on a centre and 1 point on a share nine times in ten, but another choice of orbitals often changes a share by 10 to 60% of itself, and typically moves a centre by 0.1 eV, or by 0.3 for an early metal's d and 0.7 for a metal's p."}, "notes": ["Our DFT code projects the states on free atoms' orbitals, made orthogonal by Löwdin's method, and our own script averages over energy, so counts and shares are approximate.", "A shell's centre is the mean energy of the middle 80% of its filled states, over all its element's atoms, and its marks are the means around their 10% and 90% points. Its count includes its share of the bonds, so a formally empty shell has one too.", "In reality the 5f states of Np are much changed by spin–orbit coupling and by correlation, which are left out, so their figures are only a rough guide.", "The shares of the highest filled and the lowest empty state are means over any states that are degenerate with them. Those within 0.3 eV can differ, since a flatter band nearby can outweigh that state.", "The rest of the states lies in shells that aren't named, such as most elements' outer s, or in no orbital, as between the atoms. Most metals' empty p shells aren't projected on, so their neighbours' counts and shares take in part of that weight.", "The d shells of Sc and Np are wide enough to take in part of the neighbours' states, so their weight in the filled states can be too high.", "The remaining notes are on the crystal's structure and ground state.", "A partly filled 5f shell has several states in r²SCAN, and a calculation can end in one that is up to 0.1 eV per atom above the lowest, with another gap and another ranking of the magnetic orders.", "The ground state's moments on neptunium are the spins alone, without the orbital moments that spin–orbit coupling brings. The real moments on neptunium, and their order, may be quite different, or they may vanish.", "r²SCAN puts the filled 5f levels of neptunium too high and the empty ones too low, so the real gap may be much wider than r²SCAN's.", "With spin–orbit coupling a gap in r²SCAN is usually too narrow, so it needn't be nearer the real one than the gap without.", "r²SCAN can choose the wrong magnetic order, or give one to a crystal that really has none."], "caution": "The crystal's structure or ground state is in some doubt; see the notes after the results.", "values": {"filled_shells": {"Sc 3d": {"electrons_per_atom": 1.5, "centre_eV": null, "lower_mark_eV": null, "upper_mark_eV": -2.5}, "Np 6d": {"electrons_per_atom": 2.0, "centre_eV": null, "lower_mark_eV": null, "upper_mark_eV": -3.0}, "Np 5f": {"electrons_per_atom": 4.2, "centre_eV": -0.84, "lower_mark_eV": -2.6, "upper_mark_eV": -0.4}, "S 3p": {"electrons_per_atom": 4.8, "centre_eV": -3.67, "lower_mark_eV": -4.9, "upper_mark_eV": -2.6}}, "shares_within_0.3_eV_of_the_valence_band_top_percent": {"Np 5f": 77, "S 3p": 14, "Np 6d": 5, "Sc 3d": 3, "the rest": 1}, "shares_within_0.3_eV_of_the_conduction_band_bottom_percent": {"Sc 3d": 53, "Np 6d": 24, "S 3p": 9, "Np 5f": 5, "the rest": 9}, "shares_of_the_highest_filled_state_percent": {"Np 5f": 80, "S 3p": 19, "the rest": 1}, "shares_of_the_lowest_empty_state_percent": {"Sc 3d": 54, "Np 6d": 28, "S 3p": 9, "the rest": 9}, "other_spins_edge_below_the_valence_band_top_eV": 2.16, "other_spins_edge_above_the_conduction_band_bottom_eV": 0.22, "top_and_bottom_have_opposite_spins": false}, "structure": {"cell": {"a": 6.813, "b": 3.928, "c": 6.988, "beta": 108.93}, "sites": [["Na", "1a", 0, 0, 0], ["Na", "1e", 0.5, 0.5, 0], ["Sc", "1f", 0, 0.5, 0.5], ["Np", "1g", 0.5, 0, 0.5], ["S", "2m", 0.2254, 0, 0.7212], ["S", "2n", 0.2392, 0.5, 0.2711]], "relaxed_in": "r²SCAN", "starting_structure": "a calculated one from the Alexandria database"}, "ground_state": {"method": "r²SCAN", "program": "our DFT code", "energy_above_hull_meV_per_atom": 25, "magnetic_order": "ferromagnetic", "kind_of_order_is_decided_in_this_method": false}, "notes_on_the_results": {"notes": ["Part of Sc 3d lies far down, among the s bands, which pull its lower mark down to −9.7 eV, and can pull its centre too, which comes out at −4.02 eV, so neither is given as a value.", "Part of Np 6d lies far down, among the s bands, which pull its lower mark down to −13.4 eV, and can pull its centre too, which comes out at −5.52 eV, so neither is given as a value.", "Energies are from the valence-band top, and states are counted down to −12 eV, or −17 for Sc 3d, Np 6d and S 3p. A shell may have gaps between its marks, so its centre is a mean and needn't be a level. Weight in a distant band can pull a mark far out, and the centre too.", "The remaining notes are on the crystal's structure and ground state.", "The magnetic order is undecided, since the states that were compared may fill their orbitals differently."]}, "run_times": {"this_property": ["Our DFT code, r²SCAN single point with density of states (8 atoms, 200 k-points, 1,134-point k-mesh for the density of states, spin-polarised): 84 s on 16 vCPUs (Intel Xeon)."]}}